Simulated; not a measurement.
{"formula": "Ta2FePtSn2", "space_group": "I-42d", "property": "lattice thermal conductivity", "of": {"temperature_K": 300}, "method": {"name": "the phonons' Boltzmann equation with three-phonon, four-phonon and isotope scattering, and wave-like tunnelling between branches, on forces from r²SCAN", "program": "The DFT code, phono3py 4.13 and FourPhonon 1.3, with our own scripts for the force constants", "known_error": "In our test of r²SCAN near 300 K on 44 crystals that are bonded in three dimensions, it lay typically 13% above single crystals' measured values and 50% above polycrystals', and one in ten was off by a factor of 2."}, "notes": ["The conductivity is a mean over directions, for the perfect lattice as it is at 0 K, whether or not that survives to this temperature.", "The force constants were fitted to the forces in 118 randomly displaced supercells, with Born charges found by perturbation theory with r²SCAN.", "The strongest bonds set the cubic forces' share, which says little of a loosely held atom.", "The carriers' medians are weighted by the heat that each mode carries, and that of the free path needn't be the product of the other two. These medians follow whichever modes still carry the heat, so more scattering can raise them.", "Branches are counted from the lowest at each wavevector.", "The phonons' mesh has 810 wavevectors, and a listed mode's share of the heat is that of all its equivalent wavevectors together. The modes nearest Γ also stand for the longer waves that the mesh misses, so their shares, and those of the lowest frequencies, depend on the mesh.", "Tunnelling between branches is in the conductivity, and is left out of the shares of the heat and of the medians.", "The crystal is taken as perfectly ordered, and any mixing of its elements on one kind of site, as in a solid solution, would usually lower the conductivity, and greatly if their masses differ widely.", "Wavevectors q are in the reciprocal axes of the conventional cell.", "The values leave out spin–orbit coupling.", "The remaining notes are on the crystal's structure and ground state.", "r²SCAN puts the magnetic metals Cr, Fe and Co too low in energy beside many of their compounds, so one that has been made can seem unstable, most of all where that element is among its competing phases.", "In an intermetallic compound, boride, carbide or silicide of a transition metal, the gap in r²SCAN can be too wide as well as too narrow."], "caution": "The crystal's structure or ground state is in some doubt; see the notes after the results.", "structure": {"cell": {"a": 6.107, "c": 12.094}, "sites": [["Ta", "8d", 0.2348, 0.25, 0.125], ["Fe", "4a", 0, 0, 0], ["Pt", "4b", 0, 0, 0.5], ["Sn", "8d", 0.7638, 0.25, 0.125]], "relaxed_in": "r²SCAN", "starting_structure": "a calculated one from the Open Quantum Materials Database"}, "values": {"conductivity_W_per_m_K": 10, "conductivity_by_axis_W_per_m_K": {"a": 11, "b": 11, "c": 9.5}, "isotopically_pure_conductivity_W_per_m_K": 10, "conductivity_in_100_nm_grains_W_per_m_K": 5.6, "conductivity_by_axis_within_one_100_nm_grain_W_per_m_K": {"a": 5.9, "b": 5.9, "c": 5.1}, "frequency_below_which_heat_is_carried_in_100_nm_grains_cm-1": {"50%": 71, "90%": 140}, "percent_of_heat_by_the_lowest_three_branches_in_100_nm_grains": 64, "lattice_thermal_diffusivity_mm2_per_s": 5.0, "isochoric_heat_capacity_MJ_per_m3_K": 2.08, "heat_carriers": {"median_free_path_nm": 77, "median_speed_km_per_s": 2.4, "median_lifetime_ps": 28, "percent_of_heat_capacity_that_carries_half_the_heat": 1.2}, "frequency_below_which_heat_is_carried_cm-1": {"50%": 56, "90%": 125}, "percent_of_heat_by_frequency_cm-1": {"0 to 20": 5, "20 to 40": 27, "40 to 60": 22, "60 to 80": 19, "80 to 100": 9, "100 to 120": 5, "120 to 140": 7, "140 to 160": 2, "over 160": 4}, "percent_of_heat_by_branch": {"1": 23, "2": 25, "3": 31, "4": 3, "5": 1, "6": 1, "7 to 36": 17}, "modes_that_carry_the_most_heat": [{"branch": 3, "at": "q = (1/9, 0, 0)", "equivalent_wavevectors": 4, "frequency_cm-1": 29, "speed_km_per_s": 4.8, "lifetime_ps": 130, "percent_of_heat": 5.1}, {"branch": 3, "at": "q = (1/9, 0, 1/5)", "equivalent_wavevectors": 8, "frequency_cm-1": 39, "speed_km_per_s": 4.6, "lifetime_ps": 74, "percent_of_heat": 4.5}, {"branch": 3, "at": "q = (1/9, 1/9, 1/5)", "equivalent_wavevectors": 8, "frequency_cm-1": 48, "speed_km_per_s": 4.5, "lifetime_ps": 48, "percent_of_heat": 2.5}, {"branch": 2, "at": "q = (1/9, 0, 1/5)", "equivalent_wavevectors": 8, "frequency_cm-1": 22, "speed_km_per_s": 2.6, "lifetime_ps": 110, "percent_of_heat": 2.1}, {"branch": 3, "at": "q = (2/9, 1/9, 1/5)", "equivalent_wavevectors": 16, "frequency_cm-1": 68, "speed_km_per_s": 4.2, "lifetime_ps": 28, "percent_of_heat": 2.1}, {"branch": 3, "at": "q = (0, 0, 1/5)", "equivalent_wavevectors": 2, "frequency_cm-1": 27, "speed_km_per_s": 4.8, "lifetime_ps": 110, "percent_of_heat": 1.9}, {"branch": 1, "at": "q = (1/9, 0, 0)", "equivalent_wavevectors": 4, "frequency_cm-1": 15, "speed_km_per_s": 2.5, "lifetime_ps": 180, "percent_of_heat": 1.9}, {"branch": 3, "at": "q = (1/9, 1/9, 0)", "equivalent_wavevectors": 4, "frequency_cm-1": 41, "speed_km_per_s": 4.6, "lifetime_ps": 58, "percent_of_heat": 1.8}], "heat_capacity_weighted_anharmonic_linewidth_percent_of_frequency": 0.53, "cubic_forces_at_classical_thermal_displacements_percent_of_harmonic": 12, "four_phonon_percent_of_heat_carrying_phonons_scattering": 2, "tunnelling_percent_of_conductivity": 2}, "ground_state": {"method": "r²SCAN", "program": "dft", "energy_above_hull_meV_per_atom": 9, "magnetic_order": "none"}, "notes_on_the_results": {"notes": ["The conductivity would be 3% higher without four-phonon scattering, and unchanged in the relaxation-time approximation.", "Our own correction for the longest sound waves, which phono3py's mesh samples poorly, gives 11% of the conductivity.", "The grains' walls are taken to scatter every phonon. The conductivity in grains includes 0.17 W/(m K) of tunnelling, which was calculated again with the walls' scattering added to the modes' widths. The values by axis within one grain include tunnelling.", "By the fitted force constants, the lowest optical mode at Γ is 97 cm⁻¹, with 64% of its kinetic energy on Ta and 36% on Sn; and the lowest mode of the waves that double the cell, at the zone-boundary point q = (0, 0, 1), is 60 cm⁻¹, moving the atoms mostly perpendicular to c, with 43% of its kinetic energy on Ta, 30% on Sn and 22% on Pt. A mode can be low because its atoms are heavy, so these shares needn't show which atom is held most loosely.", "A separate calculation of its harmonic spectrum, by frozen waves, found no imaginary mode at its own wavevectors.", "The remaining notes are on the crystal's structure and ground state.", "The crystal lies 9 meV per atom above another structure of this formula, one from our own calculations in space group R3m."]}, "run_times": {"this_property": ["Drawing of randomly displaced supercells: 2 s on 4 vCPUs (Intel Xeon).", "r²SCAN single point, 112 runs: from 8 s (36 atoms, 12 k-points) to 59 s (60 atoms, 6 k-points) on 16 vCPUs (AMD EPYC), summing to 42 min.", "r²SCAN single point, 10 runs (36 atoms, 9 k-points): 36 to 39 s each on 4 vCPUs (AMD EPYC), summing to 6.2 min.", "r²SCAN DFPT permittivity and Born charges with their ground state (12 atoms, 5×5×5 k-mesh, further k-points of its own for the field's response): 36 s on 16 vCPUs (AMD EPYC).", "phono3py and FourPhonon, phonon Boltzmann transport with three-phonon scattering and randomly sampled four-phonon processes, after a fit of force constants to given forces (12 atoms, 810 three-phonon q-points): 4.1 min on 16 vCPUs (AMD EPYC).", "Together these used 13 vCPU-hours."]}}